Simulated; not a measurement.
{"material": "amorphous Ta₀.₉Al₀.₁O₂.₄ on Si", "family": "amorphous insulators on silicon, germanium and other cubic channels", "design": {"channel": "Si", "host": "Ta", "guest": "Al", "share": 0.1, "nitrogen": 0}, "what": "one periodic stack of amorphous Ta₀.₉Al₀.₁O₂.₄ and Si(001), with two interfaces", "formula": "Al3Ta29O93Si88", "method": "A stack is periodic, with two abrupt interfaces on Si(001), and has no native oxide, interlayer, hydrogen or fixed charge. The insulator has just enough extra anions to take the electrons of the faces' cut bonds. The insulator was melted and quenched between the faces by the learned potential PET-MAD, with every mass set to 25 u, under restraints that keep the channel whole, its back bonds free of anions, the anions apart and the film unpolarised. Then r²SCAN relaxed it for up to about eight steps at one k-point, with the channel's inner planes held, and lined up the two sides by the potentials at their atoms. The insulator's edges are medians over 6 cells of the glass alone, which PET-MAD quenched and r²SCAN relaxed. They are from PBE0 with 1/ε∞ of exact exchange, in one snapshot of PET-MAD's zero-point and 300 K vibrations. The channel's edges are HSE06's at r²SCAN's lattice, with the valence edge raised as spin–orbit coupling raises r²SCAN's. The code is our DFT code, but for the channel's lattice and spin–orbit shift and the glass's ε∞, which are VASP's.", "check_against_measurements": {"summary": "This method failed its check, against internal photoemission from one group on 12 channels and photoemission from seven groups on silicon. Between channels, a change in the insulator's conduction edge over the channel's valence edge was 0.68 eV off (root mean square), where 0.5 was allowed and predicting no change gives 0.70. A change of insulator was 0.69 eV off for electrons, against 0.64, and 0.87 for holes, against 0.92. Without silica, both were about twice as far off as predicting no change. Against internal photoemission, the conduction edges of insulators other than silica lay 0.5 eV too low on silicon, on average, and 0.5 eV too high on germanium. Barriers for holes were 0.7 eV too high on average, and Al₂O₃'s and HfO₂'s on silicon 0.9 to 2.3 eV too high. Nine of the alloy channels weren't compared, SiGe among them. The channel's gap, which the barrier for electrons subtracts, is unchecked, as are the density, the permittivity and the bonds.", "properties": {}}, "caveats": ["The potential feels no long-range field, and it sets where the ions near the interface end up, and so the interface's dipole. Melting eight pairs again in r²SCAN moved their mean barriers by up to 0.7 eV, and the standard errors leave that out.", "A stack has a gap if r²SCAN gives it over 0.3 eV at its one k-point. The others are averaged in, and the mean is unsound if they are the majority.", "By our own rule, a cell is partly crystallised if its cations' strongest Bragg peak is over half a perfect crystal's. Glassy ones have 0.15 to 0.4 of it, and some lie between.", "The hybrid's gaps of these glasses can miss those of real films by about 2 eV either way. Silica's is 9.9 eV against a measured 8.9 (Afanas'ev and Stesmans, 2000)."], "against_photoemission": "This very pair wasn't compared. In the check's Ta₂O₅ on Si, the barrier for holes is 0.53 eV above one group's measured value. This design may miss by another amount.", "this_stack": {"electron_barrier_ev": 0.466, "hole_barrier_ev": 4.162, "r2scan_gap_at_one_k_point_ev": 0.498}, "mean_of_all_stacks": {"electron_barrier_ev": 0.734, "hole_barrier_ev": 3.897, "percent_with_a_gap": 90.0}, "partly_crystallised": false, "strongest_bragg_peak_of_the_cations": 0.214, "mean_atom_of_the_channel_faces": {"bonds_to_insulator_anions": 2.0, "bonds_to_insulator_cations": 0.0, "bonds_along_the_face": 0.0, "share_with_under_four_bonds": 0.0}, "largest_force_left_ev_angstrom": 0.128, "quench_ps": 13.8, "structure_from_learned_potential": {"lattice_angstrom": [[10.88, 0.0, 0.0], [0.0, 10.88, 0.0], [0.0, 0.0, 31.62]], "sites_fractional": [["Si", 0.9916, 0.9668, 0.432], ["Si", 0.2723, 0.2673, 0.4245], ["Si", 0.0185, 0.5063, 0.427], ["Si", 0.2142, 0.7232, 0.4314], ["Si", 0.4859, 0.0171, 0.437], ["Si", 0.7076, 0.216, 0.4327], ["Si", 0.4886, 0.4666, 0.4325], ["Si", 0.7743, 0.771, 0.4334], ["Si", 0.1251, 0.3709, 0.3838], ["Si", 0.3743, 0.1201, 0.384], ["Si", 0.12, 0.8637, 0.3843], ["Si", 0.3791, 0.6244, 0.3934], ["Si", 0.6226, 0.3648, 0.3858], ["Si", 0.873, 0.1187, 0.3939], ["Si", 0.6165, 0.8768, 0.3942], ["Si", 0.8711, 0.622, 0.3887], ["Si", 0.9932, 0.2436, 0.3458], ["Si", 0.2457, 0.9953, 0.3438], ["Si", 0.9932, 0.7432, 0.3427], ["Si", 0.2545, 0.5031, 0.3451], ["Si", 0.4975, 0.2465, 0.3421], ["Si", 0.7466, 0.9974, 0.3477], ["Si", 0.4999, 0.7498, 0.3477], ["Si", 0.7477, 0.497, 0.3451], ["Si", 0.125, 0.125, 0.3011], ["Si", 0.375, 0.375, 0.3011], ["Si", 0.125, 0.625, 0.3011], ["Si", 0.375, 0.875, 0.3011], ["Si", 0.625, 0.125, 0.3011], ["Si", 0.875, 0.375, 0.3011], ["Si", 0.625, 0.625, 0.3011], ["Si", 0.875, 0.875, 0.3011], ["Si", 0.0, 0.0, 0.2581], ["Si", 0.25, 0.25, 0.2581], ["Si", 0.0, 0.5, 0.2581], ["Si", 0.25, 0.75, 0.2581], ["Si", 0.5, 0.0, 0.2581], ["Si", 0.75, 0.25, 0.2581], ["Si", 0.5, 0.5, 0.2581], ["Si", 0.75, 0.75, 0.2581], ["Si", 0.125, 0.375, 0.215], ["Si", 0.375, 0.125, 0.215], ["Si", 0.125, 0.875, 0.215], ["Si", 0.375, 0.625, 0.215], ["Si", 0.625, 0.375, 0.215], ["Si", 0.875, 0.125, 0.215], ["Si", 0.625, 0.875, 0.215], ["Si", 0.875, 0.625, 0.215], ["Si", 0.0, 0.25, 0.172], ["Si", 0.25, 0.0, 0.172], ["Si", 0.0, 0.75, 0.172], ["Si", 0.25, 0.5, 0.172], ["Si", 0.5, 0.25, 0.172], ["Si", 0.75, 0.0, 0.172], ["Si", 0.5, 0.75, 0.172], ["Si", 0.75, 0.5, 0.172], ["Si", 0.125, 0.125, 0.129], ["Si", 0.375, 0.375, 0.129], ["Si", 0.125, 0.625, 0.129], ["Si", 0.375, 0.875, 0.129], ["Si", 0.625, 0.125, 0.129], ["Si", 0.875, 0.375, 0.129], ["Si", 0.625, 0.625, 0.129], ["Si", 0.875, 0.875, 0.129], ["Si", 0.9988, 0.9978, 0.0858], ["Si", 0.253, 0.2512, 0.0858], ["Si", 0.9941, 0.5046, 0.085], ["Si", 0.2491, 0.7534, 0.0872], ["Si", 0.496, 0.0006, 0.0872], ["Si", 0.7479, 0.2543, 0.0851], ["Si", 0.4998, 0.4945, 0.0864], ["Si", 0.7517, 0.7519, 0.085], ["Si", 0.1261, 0.38, 0.0454], ["Si", 0.3746, 0.1208, 0.0424], ["Si", 0.1285, 0.8762, 0.0426], ["Si", 0.369, 0.6201, 0.0475], ["Si", 0.6189, 0.3733, 0.0396], ["Si", 0.8721, 0.1243, 0.0442], ["Si", 0.617, 0.8754, 0.0449], ["Si", 0.8756, 0.6327, 0.0384], ["Si", 0.0235, 0.2321, 0.0063], ["Si", 0.229, 0.0213, 0.9983], ["Si", 0.0314, 0.7386, 0.9962], ["Si", 0.2287, 0.5236, 0.0017], ["Si", 0.5143, 0.2188, 0.9975], ["Si", 0.7232, 0.0182, 0.0036], ["Si", 0.5038, 0.7292, 0.0058], ["Si", 0.7166, 0.5313, 0.0002], ["Ta", 0.3872, 0.3837, 0.9161], ["Ta", 0.2376, 0.3215, 0.7716], ["O", 0.0858, 0.9991, 0.4706], ["O", 0.2918, 0.3118, 0.5848], ["O", 0.2947, 0.7667, 0.88], ["O", 0.3789, 0.4155, 0.6596], ["O", 0.6254, 0.8156, 0.8188], ["O", 0.8619, 0.0194, 0.5932], ["O", 0.2714, 0.9678, 0.9519], ["O", 0.2836, 0.1091, 0.6513], ["Ta", 0.9988, 0.2693, 0.9072], ["Ta", 0.0336, 0.0848, 0.8158], ["O", 0.2491, 0.0895, 0.5403], ["O", 0.8725, 0.7614, 0.8851], ["O", 0.6461, 0.7074, 0.7465], ["O", 0.4891, 0.2175, 0.7009], ["O", 0.9548, 0.1777, 0.8557], ["O", 0.0006, 0.8219, 0.9541], ["O", 0.8821, 0.8701, 0.4474], ["Ta", 0.6287, 0.346, 0.5206], ["O", 0.1801, 0.3905, 0.5175], ["Al", 0.9402, 0.8741, 0.5804], ["O", 0.0924, 0.66, 0.8492], ["O", 0.5558, 0.1146, 0.8176], ["O", 0.0715, 0.8962, 0.5474], ["O", 0.8328, 0.5291, 0.7382], ["Ta", 0.8166, 0.73, 0.7342], ["O", 0.322, 0.833, 0.5494], ["O", 0.6693, 0.346, 0.8519], ["O", 0.6869, 0.486, 0.5487], ["Ta", 0.7204, 0.4605, 0.8962], ["O", 0.9722, 0.4346, 0.4693], ["O", 0.1071, 0.2355, 0.7965], ["O", 0.7478, 0.0818, 0.6706], ["O", 0.967, 0.0933, 0.9289], ["O", 0.9131, 0.0892, 0.773], ["Ta", 0.4811, 0.3894, 0.7089], ["O", 0.7349, 0.2896, 0.4774], ["O", 0.2117, 0.4686, 0.8069], ["O", 0.4735, 0.9554, 0.6865], ["Ta", 0.9065, 0.9385, 0.9204], ["O", 0.5446, 0.4483, 0.9161], ["O", 0.3937, 0.9806, 0.4737], ["O", 0.3133, 0.5202, 0.8833], ["O", 0.8366, 0.6918, 0.6768], ["O", 0.6009, 0.1163, 0.4473], ["O", 0.5659, 0.1098, 0.6163], ["O", 0.2267, 0.7924, 0.4762], ["Ta", 0.2026, 0.9356, 0.5119], ["O", 0.3629, 0.212, 0.7901], ["O", 0.8366, 0.9035, 0.7255], ["O", 0.9676, 0.3052, 0.966], ["Ta", 0.3461, 0.8276, 0.6866], ["O", 0.4633, 0.2795, 0.5223], ["O", 0.7609, 0.482, 0.9543], ["O", 0.435, 0.6325, 0.8134], ["O", 0.2385, 0.2094, 0.4698], ["O", 0.6125, 0.6365, 0.989], ["Ta", 0.5415, 0.2834, 0.8189], ["Al", 0.9727, 0.3658, 0.6143], ["O", 0.1072, 0.3027, 0.6385], ["O", 0.3558, 0.4417, 0.744], ["Al", 0.1496, 0.1847, 0.6731], ["O", 0.905, 0.5837, 0.5328], ["O", 0.0099, 0.7055, 0.726], ["O", 0.7881, 0.9436, 0.9654], ["Ta", 0.1406, 0.8143, 0.7472], ["O", 0.7004, 0.6143, 0.8732], ["O", 0.4057, 0.0023, 0.8773], ["O", 0.6241, 0.12, 0.9854], ["O", 0.1538, 0.55, 0.6601], ["O", 0.0445, 0.8936, 0.7885], ["O", 0.5686, 0.6991, 0.5556], ["O", 0.1593, 0.3038, 0.9028], ["O", 0.4418, 0.2531, 0.9539], ["O", 0.6911, 0.2289, 0.5613], ["Ta", 0.8719, 0.0805, 0.7132], ["Ta", 0.745, 0.6562, 0.5346], ["O", 0.0068, 0.9425, 0.8629], ["Ta", 0.2617, 0.6075, 0.8376], ["Ta", 0.0164, 0.6601, 0.6636], ["Ta", 0.5047, 0.75, 0.7797], ["O", 0.556, 0.4694, 0.4783], ["O", 0.4153, 0.7778, 0.9679], ["Ta", 0.6864, 0.7977, 0.8726], ["O", 0.1298, 0.6279, 0.9844], ["O", 0.7585, 0.9525, 0.8837], ["Ta", 0.24, 0.4434, 0.6203], ["O", 0.4166, 0.7237, 0.7244], ["O", 0.2577, 0.9322, 0.7281], ["O", 0.9253, 0.4853, 0.6546], ["O", 0.4191, 0.3047, 0.8615], ["O", 0.3709, 0.375, 0.4372], ["O", 0.0814, 0.4816, 0.5876], ["O", 0.9396, 0.3221, 0.5583], ["Ta", 0.4102, 0.717, 0.5769], ["O", 0.1301, 0.133, 0.9919], ["O", 0.212, 0.0391, 0.8216], ["O", 0.838, 0.2788, 0.6319], ["Ta", 0.3828, 0.0436, 0.821], ["Ta", 0.0161, 0.4431, 0.5288], ["O", 0.5488, 0.8177, 0.9049], ["Ta", 0.3761, 0.8651, 0.9166], ["Ta", 0.8081, 0.4196, 0.6962], ["O", 0.1977, 0.2642, 0.7183], ["Ta", 0.9782, 0.7795, 0.8376], ["O", 0.4224, 0.9032, 0.7894], ["O", 0.637, 0.4466, 0.6865], ["O", 0.8673, 0.7294, 0.7964], ["O", 0.3257, 0.5694, 0.5859], ["O", 0.0235, 0.0858, 0.6871], ["O", 0.1187, 0.6102, 0.4423], ["Ta", 0.2918, 0.253, 0.5268], ["O", 0.1795, 0.7703, 0.6822], ["O", 0.0032, 0.7705, 0.6202], ["O", 0.3049, 0.4599, 0.9639], ["O", 0.7281, 0.7055, 0.4781], ["Ta", 0.7527, 0.1407, 0.6105], ["O", 0.2277, 0.7192, 0.7824], ["O", 0.5661, 0.3568, 0.7657], ["O", 0.8408, 0.2639, 0.7184], ["Ta", 0.4523, 0.103, 0.6595], ["O", 0.4075, 0.7802, 0.6319], ["O", 0.8098, 0.7895, 0.5628], ["O", 0.8857, 0.3987, 0.8898]]}, "structure_after_r2scan": {"lattice_angstrom": [[10.88, 0.0, 0.0], [0.0, 10.88, 0.0], [0.0, 0.0, 31.62]], "sites_fractional": [["Si", 0.9986, 0.9701, 0.4294], ["Si", 0.275, 0.273, 0.4231], ["Si", 0.0211, 0.5118, 0.4254], ["Si", 0.2176, 0.7242, 0.4297], ["Si", 0.4894, 0.0213, 0.4344], ["Si", 0.7102, 0.2167, 0.4302], ["Si", 0.492, 0.4684, 0.4294], ["Si", 0.7817, 0.7776, 0.4313], ["Si", 0.1264, 0.3744, 0.3834], ["Si", 0.3738, 0.1235, 0.3833], ["Si", 0.1234, 0.8634, 0.3828], ["Si", 0.3816, 0.6263, 0.3927], ["Si", 0.6247, 0.3644, 0.3841], ["Si", 0.8768, 0.1209, 0.3934], ["Si", 0.6189, 0.8784, 0.3941], ["Si", 0.8724, 0.6245, 0.388], ["Si", 0.9951, 0.2458, 0.3452], ["Si", 0.2473, 0.9967, 0.343], ["Si", 0.9946, 0.7439, 0.3419], ["Si", 0.2562, 0.5048, 0.3446], ["Si", 0.4977, 0.2469, 0.3411], ["Si", 0.7483, 0.999, 0.3473], ["Si", 0.502, 0.7514, 0.3471], ["Si", 0.7492, 0.4982, 0.3444], ["Si", 0.125, 0.125, 0.3011], ["Si", 0.375, 0.375, 0.3011], ["Si", 0.125, 0.625, 0.3011], ["Si", 0.375, 0.875, 0.3011], ["Si", 0.625, 0.125, 0.3011], ["Si", 0.875, 0.375, 0.3011], ["Si", 0.625, 0.625, 0.3011], ["Si", 0.875, 0.875, 0.3011], ["Si", 0.0, 0.0, 0.2581], ["Si", 0.25, 0.25, 0.2581], ["Si", 0.0, 0.5, 0.2581], ["Si", 0.25, 0.75, 0.2581], ["Si", 0.5, 0.0, 0.2581], ["Si", 0.75, 0.25, 0.2581], ["Si", 0.5, 0.5, 0.2581], ["Si", 0.75, 0.75, 0.2581], ["Si", 0.125, 0.375, 0.215], ["Si", 0.375, 0.125, 0.215], ["Si", 0.125, 0.875, 0.215], ["Si", 0.375, 0.625, 0.215], ["Si", 0.625, 0.375, 0.215], ["Si", 0.875, 0.125, 0.215], ["Si", 0.625, 0.875, 0.215], ["Si", 0.875, 0.625, 0.215], ["Si", 0.0, 0.25, 0.172], ["Si", 0.25, 0.0, 0.172], ["Si", 0.0, 0.75, 0.172], ["Si", 0.25, 0.5, 0.172], ["Si", 0.5, 0.25, 0.172], ["Si", 0.75, 0.0, 0.172], ["Si", 0.5, 0.75, 0.172], ["Si", 0.75, 0.5, 0.172], ["Si", 0.125, 0.125, 0.129], ["Si", 0.375, 0.375, 0.129], ["Si", 0.125, 0.625, 0.129], ["Si", 0.375, 0.875, 0.129], ["Si", 0.625, 0.125, 0.129], ["Si", 0.875, 0.375, 0.129], ["Si", 0.625, 0.625, 0.129], ["Si", 0.875, 0.875, 0.129], ["Si", 0.9985, 0.9987, 0.0856], ["Si", 0.2534, 0.2517, 0.0861], ["Si", 0.9956, 0.5048, 0.0848], ["Si", 0.2491, 0.7539, 0.0872], ["Si", 0.4983, 0.9994, 0.0867], ["Si", 0.7477, 0.2544, 0.0852], ["Si", 0.4982, 0.4959, 0.0865], ["Si", 0.7517, 0.7526, 0.0845], ["Si", 0.13, 0.3826, 0.0449], ["Si", 0.3764, 0.1221, 0.0428], ["Si", 0.1296, 0.8778, 0.0423], ["Si", 0.3707, 0.624, 0.0467], ["Si", 0.6172, 0.3738, 0.0402], ["Si", 0.8736, 0.1273, 0.0435], ["Si", 0.6203, 0.8774, 0.0428], ["Si", 0.877, 0.6339, 0.0379], ["Si", 0.0291, 0.2325, 0.0066], ["Si", 0.2333, 0.0221, 0.9988], ["Si", 0.0327, 0.7421, 0.9959], ["Si", 0.2303, 0.5289, 0.0011], ["Si", 0.5136, 0.2209, 0.9974], ["Si", 0.7256, 0.0241, 0.0021], ["Si", 0.5074, 0.7293, 0.0043], ["Si", 0.7168, 0.53, 0.0019], ["Ta", 0.3795, 0.3819, 0.9157], ["Ta", 0.2513, 0.3337, 0.768], ["O", 0.098, 0.0052, 0.4666], ["O", 0.3039, 0.325, 0.5814], ["O", 0.3131, 0.7747, 0.8763], ["O", 0.395, 0.426, 0.6564], ["O", 0.6401, 0.8131, 0.8194], ["O", 0.8804, 0.038, 0.5899], ["O", 0.2798, 0.9707, 0.9519], ["O", 0.2993, 0.1215, 0.648], ["Ta", 0.0132, 0.2806, 0.9071], ["Ta", 0.0481, 0.0958, 0.8133], ["O", 0.2687, 0.0999, 0.5386], ["O", 0.8852, 0.7679, 0.882], ["O", 0.6637, 0.7274, 0.7437], ["O", 0.5044, 0.2301, 0.699], ["O", 0.9793, 0.1927, 0.8539], ["O", 0.0047, 0.8278, 0.9533], ["O", 0.8896, 0.8749, 0.4465], ["Ta", 0.64, 0.3602, 0.5164], ["O", 0.1938, 0.4014, 0.5138], ["Al", 0.961, 0.8929, 0.5761], ["O", 0.1086, 0.6742, 0.8456], ["O", 0.5673, 0.1267, 0.8155], ["O", 0.0928, 0.9135, 0.5442], ["O", 0.8497, 0.5441, 0.7319], ["Ta", 0.8334, 0.7442, 0.7299], ["O", 0.3423, 0.8425, 0.545], ["O", 0.6766, 0.3579, 0.8503], ["O", 0.7029, 0.4989, 0.5445], ["Ta", 0.7189, 0.462, 0.8993], ["O", 0.974, 0.4383, 0.4676], ["O", 0.1211, 0.2432, 0.791], ["O", 0.7682, 0.1001, 0.6682], ["O", 0.978, 0.103, 0.9258], ["O", 0.9238, 0.1002, 0.7717], ["Ta", 0.4958, 0.4023, 0.7059], ["O", 0.7418, 0.2936, 0.4743], ["O", 0.2258, 0.4792, 0.8041], ["O", 0.4902, 0.9716, 0.6837], ["Ta", 0.9166, 0.9477, 0.9191], ["O", 0.5458, 0.4418, 0.9156], ["O", 0.3931, 0.9889, 0.4716], ["O", 0.3263, 0.5276, 0.8805], ["O", 0.8547, 0.7106, 0.6723], ["O", 0.6028, 0.1199, 0.4466], ["O", 0.5857, 0.125, 0.6144], ["O", 0.2364, 0.7965, 0.474], ["Ta", 0.2226, 0.9478, 0.5061], ["O", 0.3736, 0.222, 0.7866], ["O", 0.8534, 0.9178, 0.7221], ["O", 0.9794, 0.3078, 0.9654], ["Ta", 0.3659, 0.8422, 0.684], ["O", 0.4782, 0.2873, 0.5207], ["O", 0.7631, 0.4719, 0.957], ["O", 0.4486, 0.6398, 0.81], ["O", 0.2425, 0.2123, 0.4684], ["O", 0.615, 0.635, 0.9875], ["Ta", 0.5502, 0.2958, 0.8172], ["Al", 0.9893, 0.3833, 0.6112], ["O", 0.1209, 0.3171, 0.6357], ["O", 0.3684, 0.4546, 0.7401], ["Al", 0.1659, 0.1983, 0.6692], ["O", 0.9231, 0.5972, 0.5308], ["O", 0.027, 0.7208, 0.7216], ["O", 0.7946, 0.957, 0.9624], ["Ta", 0.1585, 0.8267, 0.7445], ["O", 0.7051, 0.6223, 0.8809], ["O", 0.4138, 0.013, 0.876], ["O", 0.6234, 0.1233, 0.9834], ["O", 0.1712, 0.5651, 0.6569], ["O", 0.062, 0.9052, 0.786], ["O", 0.5896, 0.7137, 0.5557], ["O", 0.1785, 0.3174, 0.9039], ["O", 0.4363, 0.2559, 0.9541], ["O", 0.709, 0.2446, 0.5591], ["Ta", 0.8897, 0.0957, 0.7108], ["Ta", 0.7636, 0.6709, 0.5329], ["O", 0.0149, 0.9534, 0.86], ["Ta", 0.2773, 0.6178, 0.8354], ["Ta", 0.0353, 0.6772, 0.6595], ["Ta", 0.5202, 0.7603, 0.7777], ["O", 0.5642, 0.476, 0.4749], ["O", 0.4213, 0.7737, 0.9646], ["Ta", 0.697, 0.8037, 0.8738], ["O", 0.1303, 0.6313, 0.9831], ["O", 0.7718, 0.9589, 0.8814], ["Ta", 0.2561, 0.4582, 0.6158], ["O", 0.4373, 0.7367, 0.7214], ["O", 0.2764, 0.9446, 0.7264], ["O", 0.9415, 0.5049, 0.6503], ["O", 0.4248, 0.3108, 0.8589], ["O", 0.3751, 0.3774, 0.4382], ["O", 0.0991, 0.4962, 0.5843], ["O", 0.9568, 0.3346, 0.5563], ["Ta", 0.4289, 0.7305, 0.574], ["O", 0.1335, 0.1325, 0.9907], ["O", 0.2257, 0.0505, 0.8194], ["O", 0.851, 0.3013, 0.6302], ["Ta", 0.397, 0.0547, 0.82], ["Ta", 0.0307, 0.4539, 0.525], ["O", 0.5615, 0.8394, 0.906], ["Ta", 0.3855, 0.8719, 0.9159], ["Ta", 0.8253, 0.4303, 0.691], ["O", 0.2139, 0.2776, 0.7142], ["Ta", 0.9898, 0.7904, 0.8347], ["O", 0.4404, 0.9128, 0.7886], ["O", 0.6533, 0.4557, 0.6833], ["O", 0.886, 0.7399, 0.7915], ["O", 0.345, 0.5811, 0.5829], ["O", 0.0409, 0.0992, 0.6845], ["O", 0.1205, 0.6141, 0.4429], ["Ta", 0.3059, 0.2613, 0.5232], ["O", 0.1981, 0.7863, 0.6795], ["O", 0.0227, 0.7891, 0.6166], ["O", 0.3065, 0.4702, 0.9616], ["O", 0.7379, 0.7124, 0.4766], ["Ta", 0.7702, 0.1589, 0.607], ["O", 0.2449, 0.7275, 0.7784], ["O", 0.5755, 0.3712, 0.764], ["O", 0.8637, 0.2795, 0.716], ["Ta", 0.4682, 0.119, 0.6564], ["O", 0.4234, 0.7951, 0.6293], ["O", 0.8317, 0.8072, 0.5587], ["O", 0.8891, 0.3984, 0.8919]]}, "definitions": "The barrier for holes is the channel's valence edge less the insulator's, and that for electrons is the insulator's conduction edge less the channel's. By our own rule, the glass's valence edge passes over one filled level for every 20 anions, which in oxides usually puts it 0.2 to 0.7 eV under the highest, and with nitrogen can put it further. Its conduction edge passes over up to as many empty levels that are spread over fewer than ten atoms.", "run_times": ["r²SCAN and HSE06 on the channel's crystal in our DFT code (8 atoms): 26 s on 16 vCPUs (Intel Xeon).", "melt, quench and vibrations of the glass with PET-MAD, 6 runs (102 atoms): 797 to 1,451 s each on 4 vCPUs (AMD EPYC, Intel Xeon).", "r²SCAN relaxation of the glass in our DFT code, 6 runs (102 atoms): 92 to 294 s each on 16 vCPUs (AMD EPYC).", "levels of the glass in our DFT code, once with HSE06 and twice with dielectric-dependent PBE0, 6 runs (102 atoms): 207 to 438 s each on 16 vCPUs (AMD EPYC, Intel Xeon).", "melt and quench of the insulator on the channel with PET-MAD, 10 runs (213 atoms): 457 to 1,401 s each on 16 vCPUs (AMD EPYC, Intel Xeon).", "r²SCAN relaxation of the stack in our DFT code, 10 runs (213 atoms): 95 to 152 s each on 16 vCPUs (AMD EPYC, Intel Xeon)."]}